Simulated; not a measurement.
{"formula": "C13H8Cu2N2O5", "space_group": "C2/c", "property": "electric field gradients and quadrupole couplings", "method": {"name": "r²SCAN+rVV10", "program": "dft", "known_error": "In our tests on 74 crystals, 83 quadrupole couplings of various elements lay typically 10% from the measured ones, and within 25% four times in five, though small ones can be far off."}, "notes": ["The gradients are for atoms at rest. Vzz is the tensor's principal value of largest size. A coupling is the size of eQVzz/h, for the isotope's tabulated quadrupole moment Q (Stone, IAEA, INDC(NDS)-0833, 2021). A site's number counts its element's sites in the structure's order.", "Our tests had no ²H, and no ¹⁴N in a molecule. Where water or a CH₃, NH₃ or NH₄ group turns, a measured coupling is an average, and can be far smaller.", "The remaining notes are on the crystal's structure and ground state.", "r²SCAN binds monovalent Cu in oxides too weakly against divalent Cu and the metal, by about 0.1 eV for each Cu atom in our test against measurement. So it makes Cu₂O unstable against CuO and Cu, though the real one is stable.", "r²SCAN+rVV10 puts Cu's and Ag's filled d levels too high, so such a compound's gap is typically 0.6 to 1.1 eV too narrow, and can close."], "caution": "Some of these results are doubtful; see the notes after them.", "values": {"sites": {"N": {"Vzz_1e21_V_per_m2": -6.44, "asymmetry": 0.18, "isotope": "14N", "quadrupole_coupling_size_MHz": 3.18, "highest_NQR_line_MHz": 2.53}, "H1": {"Vzz_1e21_V_per_m2": 2.84, "asymmetry": 0.02, "isotope": "2H", "quadrupole_coupling_size_MHz": 0.197, "highest_NQR_line_MHz": 0.149}, "H2": {"Vzz_1e21_V_per_m2": 2.79, "asymmetry": 0.07, "isotope": "2H", "quadrupole_coupling_size_MHz": 0.193, "highest_NQR_line_MHz": 0.148}, "H3": {"Vzz_1e21_V_per_m2": 2.72, "asymmetry": 0.06, "isotope": "2H", "quadrupole_coupling_size_MHz": 0.188, "highest_NQR_line_MHz": 0.144}, "H4": {"Vzz_1e21_V_per_m2": 2.83, "asymmetry": 0.06, "isotope": "2H", "quadrupole_coupling_size_MHz": 0.196, "highest_NQR_line_MHz": 0.149}, "Cu": {"Vzz_1e21_V_per_m2": 6.71, "asymmetry": 0.25, "Vzz_axis": "at 21° to its shortest bond (to C)", "isotope": "63Cu", "quadrupole_coupling_size_MHz": 35.7, "highest_NQR_line_MHz": 18.0}, "C1": {"Vzz_1e21_V_per_m2": -5.43, "asymmetry": 0.43}, "C2": {"Vzz_1e21_V_per_m2": 3.39, "asymmetry": 0.29}, "C3": {"Vzz_1e21_V_per_m2": 4.16, "asymmetry": 0.05}, "C4": {"Vzz_1e21_V_per_m2": 2.57, "asymmetry": 0.37}, "C5": {"Vzz_1e21_V_per_m2": 3.29, "asymmetry": 0.16}, "C6": {"Vzz_1e21_V_per_m2": 3.01, "asymmetry": 0.86}, "C7": {"Vzz_1e21_V_per_m2": 3.15, "asymmetry": 0.76}, "O1": {"Vzz_1e21_V_per_m2": 2.36, "asymmetry": 0.17, "isotope": "17O", "quadrupole_coupling_size_MHz": 1.46, "highest_NQR_line_MHz": 0.436}, "O2": {"Vzz_1e21_V_per_m2": -11.0, "asymmetry": 0.76, "isotope": "17O", "quadrupole_coupling_size_MHz": 6.81, "highest_NQR_line_MHz": 1.87}, "O3": {"Vzz_1e21_V_per_m2": -11.5, "asymmetry": 0.76, "isotope": "17O", "quadrupole_coupling_size_MHz": 7.09, "highest_NQR_line_MHz": 1.95}}}, "structure": {"cell": {"a": 13.565, "b": 8.255, "c": 11.978, "beta": 95.89}, "sites": [["N", "8f", 0.1787, 0.0182, 0.4238], ["H", "8f", 0.0548, 0.4194, 0.435], ["H", "8f", 0.1543, 0.1317, 0.0558], ["H", "8f", 0.1744, 0.399, 0.848], ["H", "8f", 0.2166, 0.1735, 0.2997], ["Cu", "8f", 0.0603, 0.0459, 0.8262], ["C", "4e", 0, 0.1313, 0.25], ["C", "8f", 0.0962, 0.2493, 0.634], ["C", "8f", 0.1295, 0.4378, 0.4742], ["C", "8f", 0.1606, 0.3606, 0.575], ["C", "8f", 0.1961, 0.4636, 0.9254], ["C", "8f", 0.2089, 0.0553, 0.0215], ["C", "8f", 0.2429, 0.1137, 0.3775], ["O", "4e", 0, 0.2726, 0.25], ["O", "8f", 0.0135, 0.2077, 0.5846], ["O", "8f", 0.1318, 0.2034, 0.7304]], "relaxed_in": "r²SCAN+rVV10", "starting_structure": "a measured one from the Crystallography Open Database"}, "ground_state": {"method": "r²SCAN+rVV10", "program": "dft", "energy_above_hull_meV_per_atom": 236, "magnetic_order": "none"}, "notes_on_the_results": {"notes": ["By Löwdin's projections, Cu's d orbitals hold 9.58 electrons, and dxy + dx²−y² − (dxz + dyz)/2 − dz² is +0.17, with z along the axis of Vzz. These counts move charge from anions to cations, so they compare only between sites with like neighbours, and to about 0.03 electron. A positive imbalance makes Vzz more positive, but uneven p orbitals, which aren't counted, often outweigh it.", "Where the asymmetry is near 1, Vzz's sign and axis say little.", "The remaining notes are on the crystal's structure and ground state.", "Its volume ends 6% smaller than in the measured structure from which it began. The calculation leaves out thermal and zero-point expansion."]}, "run_times": {"this_property": ["r²SCAN+rVV10 single point with electric field gradients (60 atoms, 64 k-points): 36 s on 16 vCPUs (AMD EPYC).", "r²SCAN+rVV10 single point (60 atoms, 64 k-points): 48 s on 16 vCPUs (AMD EPYC).", "Together these used 22 vCPU-minutes."]}}